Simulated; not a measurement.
{"formula": "ThRhGa", "space_group": "P-62m", "property": "surface energy and work function", "of": {"face": "(1 1 -2 1)", "terminations": ["2 Rh, with 2 Th at 0.23 Å beneath it as cut", "Ga, with Rh at 0.09 Å beneath it as cut"]}, "method": {"name": "r²SCAN on a slab", "program": "dft", "known_error": "In our r²SCAN tests, work functions were 0.2 eV too low on average and up to 0.7 (37 faces of 16 crystals), and five elements' mean surface energies within 21% of measurement; compounds' are untested."}, "notes": ["The surface stress is rough: in our test on one face of a metal, it went from 0.8 to 1.9 N/m with the mesh and the thickness.", "The cut breaks 13.3 Th–Ga (3.25 to 3.30 Å), 10.3 Th–Rh (2.98 Å), 7.4 Rh–Ga (2.65 to 2.82 Å), 5.9 Th–Th (3.74 Å) and 3.0 Ga–Ga (2.91 Å) bonds per nm², for the two new faces together.", "The slab's two sides differ, so its energy and stress are their means, and any pair of numbers is in the order of the terminations.", "The slab is bare and stoichiometric. A learned potential (PET-OMat) chose its cut and starting positions, from which r²SCAN relaxed it, with its middle held. A reconstruction may have been missed, and no other thickness was tried.", "The values leave out spin–orbit coupling."], "values": {"mean_surface_energy_J_per_m2": 1.32, "work_function_eV": [3.39, 3.77], "mean_tensile_surface_stress_averaged_over_directions_N_per_m": 1.8, "outer_atoms_move_out_from_slab_middle_A": [{"Rh": -0.29}, {"Ga": -0.14}]}, "structure": {"cell": {"a": 7.183, "c": 4.092}, "sites": [["Th", "3f", 0.4154, 0, 0], ["Rh", "1a", 0, 0, 0], ["Rh", "2d", "1/3", "2/3", 0.5], ["Ga", "3g", 0.7664, 0, 0.5]], "relaxed_in": "r²SCAN", "starting_structure": "a calculated one from the Materials Project", "slab": {"atoms": 36, "thickness_A": 10.8, "surface_cell": {"a": 8.27, "b": 8.27, "gamma": 97.6}}}, "ground_state": {"method": "r²SCAN", "program": "dft", "energy_above_hull_meV_per_atom": 0, "magnetic_order": "none"}, "run_times": {"this_property": ["The learned potential PET-OMat, first guess at the structure, which DFT may not use (9 atoms): 7 s on 4 vCPUs (AMD EPYC).", "The learned potential PET-OMat, screening and relaxations of candidate slabs, 3 runs (at most 112 atoms): from 24 s (1 face) to 3.2 min (11 faces) on 16 vCPUs (AMD EPYC), summing to 4.3 min.", "r²SCAN relaxation in a fixed cell, 3 runs (cell with vacuum): from 34 s (27 atoms, 36 k-points, 5 steps) to 83 s (36 atoms, 25 k-points, 5 steps) on 16 vCPUs (AMD EPYC), summing to 3.0 min.", "r²SCAN single point, 3 runs (cell with vacuum): from 23 s (27 atoms, 64 k-points) to 80 s (27 atoms, 112 k-points) on 16 vCPUs (AMD EPYC), summing to 2.9 min.", "r²SCAN single point, 3 runs (9 atoms): from 33 s (1,024 k-points) to 2.2 min (1,225 k-points) on 4 vCPUs (AMD EPYC), summing to 4.8 min.", "Together these used 3.1 vCPU-hours.", "These runs were for 3 cuts of its faces together."]}}